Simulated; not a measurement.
{"fragment": "CH2CHCHCH2O", "formula": "C4H6O", "face": "Ir(211)", "about": "Part of a network of reactions for the thermal atomic layer deposition of Ir on itself. The slab was cut from the crystal at rev-vdW-DF2's lattice (a = 3.859 Å), and is 8.5 Å thick, with its lowest 50% of atoms held. It has (111) terraces three atoms wide, between (100) steps. In rev-vdW-DF2's tests of this slab with Cl, CO and an adatom, a finer k-mesh than the energies' moved an energy of adsorption by up to 0.008 eV (0.4%), a wider cell (where the site was the same) by 0.009 eV (0.5%), and more held layers by 0.02 eV (1.2%), where the percentages are of those energies' mean size.", "method": "Plane-wave PAW DFT. rev-vdW-DF2 made the structures and vibrations, from starts that learned potentials proposed, and r²SCAN+rVV10, optB88-vdW and RPBE are single points on those structures. optB88-vdW is close kin to rev-vdW-DF2, so their agreement shows little, and RPBE has no dispersion, so it binds large fragments too weakly. A star marks what is adsorbed. Each fragment is alone in its cell on a clean face, where a film that grows is crowded and rough. Energies are electronic, with no zero-point energy unless they say so. The slab is Ir72, with its lowest 36 atoms held, in a cell of 1.09 nm² by 25 Å, with a dipole correction. Its k-mesh is 2×2 shifted for structures and 3×3 shifted for energies, which are extrapolated from a Gaussian smearing of 0.2 eV. Each energy had a search for lower electronic states. rev-vdW-DF2's also tested for a magnet, and the other methods have spin only where it found one. Free molecules and solids were relaxed in rev-vdW-DF2 too, in cells and meshes of their own, and each method has one cutoff for them and the slab. Atoms count as bonded within 1.22 times the sum of their covalent radii plus 0.1 Å, and hollows of different stacking aren't told apart. Wavenumbers are with the slab held still, so by the reduced mass the stretch of a bond to one of its atoms is too low, by up to about half where that atom is much the lighter.", "search": "The learned potential PET-MAD relaxed 112 starts, which were made by docking it at random sites. It then tried 96 changes to the lowest. Another learned potential relaxed 144 more starts. DFT relaxed 5 of the proposed structures.", "known_errors": ["Against 9 binding energies of H, O and small molecules on Ru, Rh and Ir, derived from measurements, the mean absolute error was 0.33 eV (29% of the mean size) in rev-vdW-DF2, 0.49 (43%) in r²SCAN+rVV10, 0.33 (29%) in optB88-vdW and 0.29 (25%) in RPBE. In rev-vdW-DF2, all of them were too strong. RPBE's error is mostly that of NH₃ and two alkanes, which it binds too weakly or not at all. In rev-vdW-DF2, 7 differences between them of over 0.2 eV (0.61 on average) were 25% off, and 100% had the right sign. So rev-vdW-DF2 missed our pass mark (0.2 eV and 25%, with differences under 50% off and 85% right in sign). Trends between faces are barely tested. No measured case had a halogen, a precursor or a large ligand, or was on Mo or a compound.", "A random 75 early fragments were searched again, about three times as hard and from another seed. In rev-vdW-DF2 that found a state over 0.1 eV lower (3% of a mean formation energy) in 6 of them, by at most 0.8 eV. The larger ones among them had had about 50 to 65 starts on PET-MAD, where later ones have 112."], "first_starts_that_became_something_else_on_PET-MAD": {"CH2CHCHCHO* + H*": 17, "cyclo[CH(CHCH2)CH2O]*": 3, "cyclo[CH2CHCHCH2O]*": 2, "CH2CHCHCO* + 2 H*": 2, "others": 1}, "formation_energy_eV": {"reaction": "4 CH4(g) + H2O(g) → CH2CHCHCH2O* + 6 H2(g)", "rev-vdW-DF2": 1.99, "r²SCAN+rVV10": 2.18, "optB88-vdW": 1.98, "RPBE": 3.68, "range": "1.70 eV, 69% of their mean size (0.20 eV without RPBE)", "signs": "agree"}, "in_rev-vdW-DF2": {"bonded": "C to 1 Ir (×3); O to 1 Ir", "bonds_to_the_slab_Å": {"C1–Ir(s)": [2.11], "C4–Ir(s)": [2.29], "C6–Ir(s)": [2.13], "O11–Ir(s)": [1.93]}, "own_bonds_Å": {"C1–C4": 1.47, "C4–C6": 1.43, "C6–C8": 1.52, "C8–O11": 1.42}, "bader_charge_e": -0.45, "bader_charges_e": {"C1": -0.12, "C4": -0.08, "C6": -0.1, "C8": 0.51, "O11": -0.9}, "work_function_eV": {"clean": 5.53, "with_it": 4.89}, "d_band_centre_of_the_bonded_atoms_when_clean_eV": -1.9, "largest_move_of_a_slab_atom_Å": 0.08, "wavenumbers_cm-1": "63 87 131 188 288 339 413 432 498 520 528 686 862 901 920 954 965 992 1027 1122 1185 1202 1259 1319 1392 1416 1431 2879 2918 2961 3006 3022 3039", "poses_and_their_eV_above_it_on_the_structures_mesh": [["C to 1 Ir (×3); O to 1 Ir", 0.0], ["C to 1 Ir (×3); O to 1 Ir", 0.03], ["C to 1 Ir (×3); O to 1 Ir", 0.12], ["C to 1 Ir (×3); O to 1 Ir", 0.44], ["C to 1 Ir (×3); O to 2 Ir", 0.46]], "structure_Å": "C1 0.00 0.00 2.05; H2 -0.66 -0.64 2.65; H3 -0.07 1.06 2.34; C4 1.37 -0.49 1.88; H5 2.13 0.28 1.71; C6 1.84 -1.81 2.17; H7 1.15 -2.52 2.65; C8 3.31 -2.01 2.49; H9 3.89 -1.14 2.12; H10 3.46 -2.08 3.59; O11 3.86 -3.21 1.95; Ir(s) -0.64 -0.19 0.05; Ir(s) 1.53 -1.86 0.06; Ir(s) 3.60 -3.63 0.08"}, "run_times": ["a search for a fragment's poses with the learned potential PET-MAD (83 atoms): 859 s on 16 vCPUs (Intel Xeon).", "relaxations with a learned potential, and not DFT (83 atoms): 26 s on one shared H100.", "rev-vdW-DF2 relaxation of a slab, 6 runs (72 to 83 atoms): 37 to 521 s each on 16 vCPUs (AMD EPYC, Intel Xeon).", "rev-vdW-DF2 single point on a slab, with a search for lower electronic states, 3 runs (72 to 83 atoms): 23 to 314 s each on 16 vCPUs (AMD EPYC).", "r²SCAN+rVV10 single point on a slab, with a search for lower electronic states, 2 runs (72 to 83 atoms): 120 to 264 s each on 16 vCPUs (AMD EPYC, Intel Xeon).", "optB88-vdW single point on a slab, with a search for lower electronic states, 2 runs (72 to 83 atoms): 48 to 83 s each on 16 vCPUs (AMD EPYC, Intel Xeon).", "RPBE single point on a slab, with a search for lower electronic states, 2 runs (72 to 83 atoms): 37 to 91 s each on 16 vCPUs (AMD EPYC, Intel Xeon).", "rev-vdW-DF2 force constants of an adsorbate by finite differences in the DFT code, 2 runs (83 atoms): 1,223 to 2,292 s each on 16 vCPUs (Intel Xeon)."]}